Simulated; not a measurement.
{"formula": "PbTe", "space_group": "P6_3/mmc", "property": "Seebeck coefficient against doping and temperature", "of": {"carriers": "holes"}, "method": {"name": "Boltzmann equation at a constant relaxation time, on r²SCAN's bands with spin–orbit coupling and without rVV10", "program": "The DFT code and BoltzTraP2 26.3.1", "known_error": "In our tests on six undoped semimetals at 300 K, it had the wrong sign in four, and missed the measured coefficients by 9 to 177 μV/K. In later tests with the DFT code on ScAs and WSi₂, whose bands overlap by over 1 eV, it had the right signs, and missed their small coefficients by up to 7 μV/K. Our only test on a doped crystal whose bands overlap by over 0.1 eV in r²SCAN was Cu₃SbSe₄, which is really a semiconductor, and there it missed measured coefficients by up to 340 μV/K. Our checks add no k-points between the lines that a note describes, so a value can occasionally be off by several times what they show, above all where many bands cross near an edge, as in a supercell."}, "notes": ["Each mass is that of one parabolic band with as many holes and the same conductivity or Seebeck coefficient. Those are of the holes alone, and count the undoped crystal's own among them.", "The values without an axis are for grains of all orientations side by side.", "While one sign of carrier conducts, the coefficient depends on how the relaxation time changes with energy, and not on its length. The second set of values has scattering in proportion to the density of states, which in doped crystals missed measurements by more, nearly always falling short, and sometimes had the wrong sign. Among undoped semimetals it had the measured sign in CoSi, NbP, NbAs, TaAs and ScAs, but on r²SCAN's bands not in Fe₂VAl.", "Doping only moves the Fermi level in the static crystal's bands, which is crude at 10²¹ per cm³. Phonon drag and polarons are left out, and whether the crystal can be so doped or so heated isn't calculated.", "The remaining notes are on the crystal's structure and ground state.", "Without spin–orbit coupling, the gap in r²SCAN+rVV10 of a compound of Pb, Bi or Po can be far wider than the real one, as it is in PbTe and Bi₂Te₃.", "With spin–orbit coupling a gap in r²SCAN+rVV10 is usually too narrow, so it needn't be nearer the real one than the gap without."], "caution": "Some of these results are doubtful; see the notes after them.", "values": {"net_doping_per_cm3": [1e+18, 1e+19, 1e+20, 1e+21], "seebeck_coefficient_microvolt_per_K": {"300 K": [null, null, 72, 67], "600 K": [8, 15, 72, 116], "900 K": [2, 7, 53, 141]}, "seebeck_coefficient_with_scattering_by_density_of_states_microvolt_per_K": {"300 K": [-76, -81, null, 44], "600 K": [-54, -57, -79, -4], "900 K": [-44, -45, -58, -44]}, "seebeck_coefficient_by_axis_microvolt_per_K": {"a": {"300 K": [46, 55, 93, 61], "600 K": [34, 42, 100, 109], "900 K": [20, 25, 73, 135]}, "c": {"300 K": [null, null, 48, 74], "600 K": [-13, -7, null, 125], "900 K": [-12, -7, 34, 147]}}, "conductivity_over_relaxation_time_1e18_per_ohm_m_s": {"300 K": [12, 12, 15, 59], "600 K": [17, 17, 19, 61], "900 K": [25, 25, 26, 63]}, "conductivity_over_relaxation_time_by_axis_1e18_per_ohm_m_s": {"a": {"300 K": [7.9, 8.2, 12, 49], "600 K": [12, 12, 14, 49], "900 K": [17, 17, 18, 49]}, "c": {"300 K": [null, 19, 21, 79], "600 K": [29, 29, 29, 86], "900 K": [42, 42, 41, 93]}}, "undoped_seebeck_coefficient_microvolt_per_K": {"300 K": null, "600 K": 7, "900 K": 2}, "undoped_seebeck_coefficient_with_scattering_by_density_of_states_microvolt_per_K": {"300 K": -76, "600 K": -54, "900 K": -43}, "undoped_seebeck_coefficient_by_axis_microvolt_per_K": {"a": {"300 K": 45, "600 K": 33, "900 K": 19}, "c": {"300 K": null, "600 K": -13, "900 K": -12}}, "undoped_conductivity_over_relaxation_time_1e18_per_ohm_m_s": {"300 K": 12, "600 K": 17, "900 K": 25}, "undoped_conductivity_over_relaxation_time_by_axis_1e18_per_ohm_m_s": {"a": {"300 K": 7.9, "600 K": 12, "900 K": 17}, "c": {"300 K": null, "600 K": 29, "900 K": 42}}, "undoped_carriers_of_each_sign_per_cm3": {"300 K": 3.1e+19, "600 K": 6.1e+19, "900 K": 1.1e+20}, "fermi_level_below_the_valence_band_top_eV": {"300 K": [0.05, 0.05, 0.09, 0.21], "600 K": [0.0, 0.0, 0.05, 0.2], "900 K": [-0.04, -0.04, 0.0, 0.17]}, "conductivity_mass_in_electron_masses": {"300 K": [0.31, 0.32, 0.37, 0.49], "600 K": [0.42, 0.42, 0.43, 0.48], "900 K": [0.46, 0.46, 0.46, 0.49]}, "seebeck_mass_in_electron_masses": {"300 K": [null, null, 1.7, 2.5], "600 K": [2.1, 2.1, 2.2, 2.5], "900 K": [2.3, 2.3, 2.3, 2.4]}, "highest_power_factor_over_relaxation_time_1e10_W_per_m_K2_s": {"300 K": null, "600 K": 83, "900 K": 130}, "doping_at_that_power_factor_per_cm3": {"300 K": null, "600 K": 1e+21, "900 K": 1e+21}, "seebeck_coefficient_at_that_power_factor_microvolt_per_K": {"300 K": null, "600 K": 116, "900 K": 141}, "overlap_of_these_bands_eV": 0.24}, "structure": {"cell": {"a": 4.421, "c": 8.128}, "sites": [["Pb", "2c", "1/3", "2/3", 0.25], ["Te", "2a", 0, 0, 0]], "relaxed_in": "r²SCAN+rVV10", "starting_structure": "a calculated one from the Alexandria database"}, "ground_state": {"method": "r²SCAN+rVV10", "program": "dft", "energy_above_hull_meV_per_atom": 110, "magnetic_order": "none"}, "notes_on_the_results": {"notes": ["The undoped crystal's own electrons and holes change the coefficient by 10 μV/K or more up to 10²⁰ per cm³ at 300 K, up to 10²¹ at 600 K and up to 10²¹ at 900 K, and the second set's often at heavier doping and lower temperature too. Those values hang on the overlap, and on giving electrons and holes the same relaxation time. r²SCAN can close a real gap. HSE06 gives these bands no gap.", "The bands have an overlap of 0.24 eV, against a gap of 0.42 eV without spin–orbit coupling. A narrow gap or an overlap can change much with the method, and these results with it.", "Within 0.3 eV of their top, the valence bands have maxima at Γ (one valley), at a point near k = (0.09, 0.09, 0.5) (6 valleys, 0.04 eV lower), at Γ (one valley, 0.21 eV lower) and at a point near k = (0.48, 0, 0) (6 valleys, 0.25 eV lower). Here k is in the reciprocal axes of the conventional cell. Valleys with a barrier of under 15 meV between them count as one. Where two bands cross, the interpolation can make the crossing look like a valley.", "The sums count the calculated bands' states within 1.2 eV of the band edges, with BoltzTraP2's limit on the Fermi function's argument (fd._FD_XMAX) set to 60. For the second set, our script finds the mean squared velocity at each energy in bins of 0.005 meV, on up to eight randomly shifted k-meshes.", "BoltzTraP2 interpolated the bands from 2,667 k-points that symmetry leaves distinct, and misses further points near the edges by about 1 meV. The crystal's lattice planes lie up to 8.1 Å apart, so each k-point near a band edge was put on a line of 20 across the zone, at right angles to those planes. As a check, the sums were repeated with lines of half as many, and with a Fourier series that is smoother from one line to the next, and on a coarser mesh of the interpolated bands, each time with other random shifts. That changes the given tables of Seebeck coefficients and conductivities by 5% or less, with a coefficient's size taken as at least 86 μV/K and at most 500. Any that it changes by over 5%, or doesn't give, is null, as is an axis's coefficient wherever its conductivity is. So is any mass or power factor that rests on one, or itself changes by over 10%, or whose best doping isn't settled.", "The undoped values hang on the overlap, and the coefficient above all on the assumption that electrons and holes have the same relaxation time. At 600 and 900 K the two sets disagree even in its sign, so the bands alone don't settle it.", "The highest power factor is sought among the dopings of 10¹⁷ to 10²¹ per cm³ that give the coefficient the carriers' own sign, and leave the Fermi level within 0.5 eV of the overlap. At 600 and 900 K it is still rising at one of those limits.", "The remaining notes are on the crystal's structure and ground state.", "The crystal lies 110 meV per atom above another structure of this formula, a measured one (COD 9011358) in space group Fm-3m."]}, "run_times": {"this_property": ["r²SCAN single point, 2 runs (4 atoms): 5 s (75 k-points) and 7 s (405 k-points) on 4 vCPUs (AMD EPYC).", "r²SCAN single point with band energies, 3 runs (4 atoms, 196 k-points): from 6 s (bands at 46 k-points) to 8 s (bands at 91 k-points) on 4 vCPUs (AMD EPYC), summing to 20 s.", "r²SCAN+SOC single point with band energies (4 atoms, 196 k-points, bands at 36 k-points): 33 s on 4 vCPUs (Intel Xeon).", "r²SCAN+SOC single point with band energies, 3 runs (4 atoms, 196 k-points): from 11 s (bands at 175 k-points) to 23 s (bands at 250 k-points) on 16 vCPUs (Intel Xeon), summing to 46 s.", "r²SCAN+SOC single point with band energies, 9 runs (4 atoms, 196 k-points): from 39 s to 2.9 min (both of those: bands at 233 k-points) on 4 vCPUs (Intel Xeon), summing to 16 min.", "BoltzTraP2, band interpolation and Boltzmann transport, 4 runs (4 atoms, 7 bands): from 78 s to 3.2 min (both of those: 2,667 irreducible k-points) on 4 vCPUs (AMD EPYC), summing to 9.4 min.", "BoltzTraP2, band interpolation and search for valleys (4 atoms, 7 bands, 578 irreducible k-points): 31 s on 4 vCPUs (Intel Xeon).", "Together these used 2.0 vCPU-hours."]}}